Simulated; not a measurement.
{"formula": "Y13In2", "space_group": "P-1", "property": "orbital make-up of the electronic states", "method": {"name": "r²SCAN, with Löwdin's projections of the states", "program": "our DFT code", "known_error": "In our tests on 61 crystals, our DFT code and VASP agreed within 0.05 eV on a centre and 1 point on a share nine times in ten, but another choice of orbitals often changes a share by 10 to 60% of itself, and typically moves a centre by 0.1 eV, or by 0.3 for an early metal's d and 0.7 for a metal's p."}, "notes": ["Our DFT code projects the states on free atoms' orbitals, made orthogonal by Löwdin's method, and our own script averages over energy, so counts and shares are approximate.", "A shell's centre is the mean energy of the middle 80% of its filled states, over all its element's atoms, and its marks are the means around their 10% and 90% points. Its count includes its share of the bonds, so a formally empty shell has one too.", "Energies are from the Fermi level, and states are counted down to −17 eV. A shell may have gaps between its marks, so its centre is a mean and needn't be a level. Weight in a distant band can pull a mark far out, and the centre too.", "Densities of states are of both spins, and are converged to about 5%, except beside narrow peaks and in dips. Those at the Fermi level are averaged over about 0.1 eV, so beside a steep edge they take in its tail.", "The rest of the states lies in shells that aren't named, such as most elements' outer s, or in no orbital, as between the atoms. Most metals' empty p shells aren't projected on, so their neighbours' counts and shares take in part of that weight.", "The d shell of Y is wide enough to take in part of the neighbours' states, so its weight in the filled states and at the Fermi level can be too high.", "These states are calculated without spin–orbit coupling, which would split In 5p.", "The remaining notes are on the crystal's structure and ground state.", "r²SCAN can give a metal moments that are too large, or that the real one lacks, and can choose the wrong order."], "caution": "The crystal's structure or ground state is in some doubt; see the notes after the results.", "values": {"filled_shells": {"Y 4d": {"electrons_per_atom": 2.0, "centre_eV": -1.02, "lower_mark_eV": -2.5, "upper_mark_eV": -0.2}, "In 5s": {"electrons_per_atom": 1.2, "centre_eV": -5.73, "lower_mark_eV": -6.3, "upper_mark_eV": -3.6}, "In 5p": {"electrons_per_atom": 2.6, "centre_eV": -1.73, "lower_mark_eV": -3.2, "upper_mark_eV": -0.5}}, "states_at_the_fermi_level_per_eV_per_atom": 0.81, "mean_states_per_eV_per_atom_in_ranges_from_the_fermi_level": {"−1.5 to 0 eV": 1.1, "−0.3 to 0 eV": 0.95, "0 to 0.3 eV": 1.02, "0 to 1.5 eV": 1.27}, "shares_at_the_fermi_level_percent": {"Y 4d": 83, "In 5p": 5, "the rest": 12}, "states_at_the_fermi_level_per_eV_per_atom_of_its_element": {"Y 4d": 0.77, "In 5s": 0.02, "In 5p": 0.31}}, "structure": {"cell": {"a": 6.775, "b": 8.631, "c": 9.027, "alpha": 66.33, "beta": 79.07, "gamma": 82.95}, "sites": [["Y", "1a", 0, 0, 0], ["Y", "2i", 0.1192, 0.4841, 0.735], ["Y", "2i", 0.2022, 0.2263, 0.1507], ["Y", "2i", 0.253, 0.9426, 0.5768], ["Y", "2i", 0.305, 0.6575, 0.9707], ["Y", "2i", 0.3638, 0.4127, 0.3909], ["Y", "2i", 0.4891, 0.1472, 0.7912], ["In", "2i", 0.0591, 0.7702, 0.3756]], "relaxed_in": "r²SCAN", "starting_structure": "a calculated one from the Alexandria database"}, "ground_state": {"method": "r²SCAN", "program": "our DFT code", "energy_above_hull_meV_per_atom": 54, "magnetic_order": "antiferromagnetic", "kind_of_order_is_decided_in_this_method": false}, "notes_on_the_results": {"notes": ["Within 1.5 eV of the Fermi level the density of states, per eV and atom and averaged over about 0.1 eV, is highest (1.51) at +1.15 eV. Within 1.5 eV of the Fermi level it is lowest (0.80) at the lower end of that range.", "The remaining notes are on the crystal's structure and ground state.", "The magnetic order is undecided, since the lowest states are too close to rank with confidence."]}, "run_times": {"this_property": ["Our DFT code, r²SCAN single point with density of states (30 atoms, 72 k-points, 350-point k-mesh for the density of states, spin-polarised): 14 min on 16 vCPUs (AMD EPYC)."]}}